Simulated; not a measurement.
{"formula": "Zr3Sb", "space_group": "I-4", "property": "relaxed structure and formation energy", "method": {"name": "r²SCAN", "program": "dft", "known_error": "On compounds other than oxides and halides in our tests, it missed measured formation enthalpies by 0.06 eV per atom and volumes by 1.6% on average. Its competing phases and elements may have used one too. Put on one zero, their energies agreed within 0.13 meV per atom in nine of ten, but about one magnetic run in fifty ended in another state."}, "notes": ["A learned potential took the relaxation's first steps, and DFT finished it. No distortion of lower symmetry was looked for, except any that an order of spins or orbitals brings, so the crystal may be unstable against one.", "The values with spin–orbit coupling rest on a further run, with no atom moved. All the others leave it out.", "The hull is built from a list of measured and predicted phases of these elements, in the same method. Most of those were relaxed by a learned potential and then loosely by DFT, which in a few left the potential's cell as it was.", "In our tests the cohesive energies of 22 transition metals missed by 0.4 eV per atom on average, and a compound carries its elements' errors in proportion.", "The states at the Fermi level are averaged over about 0.1 eV.", "A label such as Zr1 counts that element's sites, in the structure's order.", "The formation energy is relative to ω-Zr (lower in r²SCAN than its usual form) and rhombohedral Sb."], "values": {"formation_energy_eV_per_atom": -0.577, "energy_above_hull_meV_per_atom": 0, "cohesive_energy_eV_per_atom": 5.48, "band_gap_eV": 0.0, "states_at_fermi_level_per_eV_per_atom": 0.6, "unenhanced_sommerfeld_coefficient_mJ_per_K2_per_mol_of_atoms": 1.41, "density_g_per_cm3": 7.08, "volume_Å3_per_atom": 23.2, "magnetic_order": "none", "formation_energy_with_spin_orbit_eV_per_atom": -0.577, "band_gap_with_spin_orbit_eV": 0.0, "states_at_fermi_level_with_spin_orbit_per_eV_per_atom": 0.6, "dimensions_of_bonding": 3, "is_polar": false, "nearest_neighbours_Å": {"Zr–Sb": 2.9}, "neighbours": {"Zr1": "4 Sb at 2.94 to 2.97 Å and 8 Zr at 3.18 to 3.56 Å", "Zr2": "2 Sb at 2.93 and 3.07 Å and 10 Zr at 3.04 to 3.65 Å", "Zr3": "3 Sb (1 at 2.90, 1 at 2.96 and 1 at 3.09 Å) and 10 Zr at 3.09 to 3.65 Å", "Sb": "9 Zr at 2.90 to 3.09 Å"}, "lowest_mixture_of_other_formulas": [{"formula": "Zr2Sb", "space_group": "I4/mmm", "share_of_atoms": 0.75, "formation_energy_eV_per_atom": -0.745, "structure_is_from": "the Materials Project"}, {"formula": "Zr", "share_of_atoms": 0.25}], "energy_above_that_mixture_meV_per_atom": -18}, "structure": {"cell": {"a": 11.403, "c": 5.71}, "sites": [["Zr", "8g", 0.0257, 0.1423, 0.2243], ["Zr", "8g", 0.0804, 0.6063, 0.039], ["Zr", "8g", 0.1835, 0.7158, 0.4881], ["Sb", "8g", 0.0362, 0.21, 0.7217]], "relaxed_in": "r²SCAN", "before_relaxation": {"source": "a calculated one from the Materials Project", "space_group": "I-4", "cell": {"a": 11.404, "c": 5.713}, "sites": [["Zr", "8g", 0.0255, 0.1422, 0.2242], ["Zr", "8g", 0.0803, 0.6062, 0.0394], ["Zr", "8g", 0.1837, 0.7157, 0.4874], ["Sb", "8g", 0.036, 0.2103, 0.7215]]}}, "notes_on_the_results": {"notes": ["Only estimates put some other structures of this formula higher, so one may still be lower. They rest partly on a stored DFT result in the DFT code's r²SCAN+rVV10, shifted by a fit to the scale of the DFT code's r²SCAN, and partly on a structure that a learned potential relaxed, and DFT didn't. The nearest are in space groups P4_2/n and Pm-3n, and are estimated to lie about 15 and 75 meV per atom higher.", "The relaxed crystal is itself among the listed phases, one from the Materials Project, and the Materials Project or the COD lists a sample in its space group.", "No lower state came from starting with parallel or opposed spins."]}, "run_times": {"relaxation_and_ground_state": ["r²SCAN single point, 10 runs (16 atoms): from 38 s to 2.4 min (both of those: 81 k-points, spin-polarised, light settings) on 4 vCPUs, summing to 13 min.", "r²SCAN single point, 2 runs (16 atoms): 14 s (81 k-points, spin-polarised, light settings) and 18 s (320 k-points) on 16 vCPUs (AMD EPYC).", "r²SCAN relaxation (16 atoms, 160 k-points, 5 steps): 29 s on 16 vCPUs (Intel Xeon).", "r²SCAN single point with band energies (16 atoms, 160 k-points, bands at 101 k-points): 72 s on 16 vCPUs (AMD EPYC).", "r²SCAN single point with density of states (16 atoms, 45 k-points, 360-point k-mesh for the density of states): 39 s on 4 vCPUs (Intel Xeon 6975P-C).", "r²SCAN+SOC single point with density of states (16 atoms, 45 k-points, 360-point k-mesh for the density of states): 4 s on one H100 GPU.", "Together these used 89 vCPU-minutes and 4 s of an H100."]}}